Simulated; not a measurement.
{"formula": "Rb3TmY2Se6", "space_group": "C2/m", "property": "relaxed structure and formation energy", "method": {"name": "r²SCAN+rVV10", "program": "our DFT code"}, "notes": ["A learned potential took the relaxation's first steps, and DFT finished it. No distortion of lower symmetry was looked for, except any that an order of spins or orbitals brings, so the crystal may be unstable against one.", "The hull is built from a list of measured and predicted phases of these elements, in the same method. Most of those were relaxed by a learned potential and then loosely by DFT, which in a few left the potential's cell as it was.", "A label such as Rb1 counts that element's sites, in the structure's order.", "The formation energy is relative to bcc Rb, hcp Tm (taken without spin, though weak 5d moments would lower that metal by about 25 meV per atom in r²SCAN with 4f frozen), hcp Y (ferromagnetic in r²SCAN+rVV10, unlike the real metal; the moments lower that metal by about 40 meV per Y atom) and trigonal Se.", "Our list of phases has no other structure of this formula, so none was compared.", "Tm is calculated as trivalent, with its 4f electrons held in the core, so their moment and levels are left out. Its PAW file is pslibrary's, regenerated with an added f projector that was set by agreement with VASP.", "Holding 4f in the core leaves false steps in formation energy from one lanthanide to the next. The energy above the hull mostly cancels these steps. A frozen 4f shell overstates the lanthanides' contraction. In our r²SCAN tests against measured cells, insulators' volumes were typically 2% too large with Pr or Nd and 1 to 2% too small with Dy to Tm, against 0.5% too large with Y, La or Lu. Tm's empty 4f level may really lie below the conduction band, and narrow the gap.", "The gap in r²SCAN+rVV10 is usually too narrow, unless a real 4f level lies inside it."], "structure": {"cell": {"a": 7.236, "b": 12.537, "c": 8.252, "beta": 107}, "sites": [["Rb", "2a", 0, 0, 0], ["Rb", "4g", 0, 0.3324, 0], ["Tm", "2d", 0, 0.5, 0.5], ["Y", "4h", 0, 0.1666, 0.5], ["Se", "4i", 0.2362, 0, 0.697], ["Se", "8j", 0.2303, 0.3353, 0.6966]], "relaxed_in": "r²SCAN+rVV10", "before_relaxation": {"source": "a calculated one from the Alexandria database", "space_group": "C2/m", "cell": {"a": 7.322, "b": 12.681, "c": 8.354, "beta": 107}, "sites": [["Rb", "2a", 0, 0, 0], ["Rb", "4g", 0, 0.3325, 0], ["Tm", "2d", 0, 0.5, 0.5], ["Y", "4h", 0, 0.1666, 0.5], ["Se", "4i", 0.2352, 0, 0.6953], ["Se", "8j", 0.2299, 0.3351, 0.695]]}}, "values": {"formation_energy_eV_per_atom": -2.037, "energy_above_hull_meV_per_atom": 1, "band_gap_eV": 2.28, "gap_is_direct": false, "least_direct_gap_eV": 2.77, "density_g_per_cm3": 5.0, "volume_Å3_per_atom": 29.83, "magnetic_order_without_4f_moments": "none", "dimensions_of_bonding": 3, "is_polar": false, "nearest_neighbours_Å": {"Tm–Se": 2.84, "Y–Se": 2.88, "Rb–Se": 3.39}, "neighbours": {"Rb1": "6 Se (4 at 3.39 and 2 at 3.42 Å) [RbSe₆ octahedron, angles 75 to 105°]", "Rb2": "6 Se (4 at 3.39 and 2 at 3.41 Å) [RbSe₆ octahedron, angles 75 to 104°]", "Tm": "6 Se (4 at 2.84 and 2 at 2.85 Å) [TmSe₆ octahedron, angles 87 to 93°]", "Y": "6 Se at 2.88 Å [YSe₆ octahedron, angles 86 to 94°]", "Se1": "1 Tm at 2.85 Å, 2 Y at 2.88 Å and 3 Rb (2 at 3.39 and 1 at 3.42 Å)", "Se2": "1 Tm at 2.84 Å, 2 Y at 2.88 Å and 3 Rb (2 at 3.39 and 1 at 3.41 Å)"}, "lowest_mixture_of_other_formulas": [{"formula": "RbYSe2", "space_group": "R-3m", "share_of_atoms": 0.667, "formation_energy_eV_per_atom": -2.043, "structure_is_by_analogy": true}, {"formula": "RbTmSe2", "space_group": "R-3m", "share_of_atoms": 0.333, "formation_energy_eV_per_atom": -2.028, "structure_is_by_analogy": true}], "energy_above_that_mixture_meV_per_atom": 1}, "notes_on_the_results": {"notes": ["Through its 6 Se, Tm shares edges with 6 Y. Through its 6 Se, Y shares edges with 3 Tm and 3 Y. That count leaves out Rb.", "No moments survive from a start with parallel spins.", "The band gap is indirect, from Γ to the zone-boundary point k = (0, 1, 0). The least direct gap lies at a point near k = (0, 0.89, 0). Here k is in the reciprocal axes of the conventional cell."], "on_the_method": {"known_error": "On compounds with a large volume per atom in our tests, it missed measured formation enthalpies by 0.06 eV per atom and volumes by 1.7% on average. Its competing phases and elements may have used any of our builds. Put on one zero, their energies agreed within 0.13 meV per atom in nine of ten, but about one magnetic run in fifty ended in another state."}}, "run_times": {"relaxation_and_ground_state": ["The learned potential PET-OMat, first guess at the structure, which DFT may not use (12 atoms): 8 s on 4 vCPUs (AMD EPYC).", "Our DFT code, r²SCAN+rVV10 single point (12 atoms, 24 k-points, spin-polarised): 22 s on 4 vCPUs (Intel Xeon).", "Our DFT code, r²SCAN+rVV10 single point (12 atoms, 108 k-points): 12 s on 16 vCPUs (Intel Xeon).", "Our DFT code, r²SCAN+rVV10 relaxation (12 atoms, 24 k-points, 5 steps): 7 s on 16 vCPUs (AMD EPYC).", "Our DFT code, r²SCAN+rVV10 single point with band energies, 3 runs (12 atoms, 30 k-points): from 15 s (bands at 68 k-points) to 20 s (bands at 77 k-points) on 16 vCPUs (Intel Xeon), summing to 51 s.", "Together these used 21 vCPU-minutes."]}}